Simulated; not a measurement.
{"formula": "Pt2Te", "space_group": "P6_3/mmc", "property": "phonon-limited electrical resistivity", "method": {"name": "Harmonic phonons and their coupling to the electrons by linear response in r²SCAN, without spin–orbit coupling, and then the Boltzmann equation, whose result our own script scales to the converged plasma energy", "program": "dft", "known_error": "In our tests it gave 0.35 to 1.6 times the measured resistivities of 37 compounds, and typically 0.85 times."}, "notes": ["The mesh of phonons stands for a supercell 12 Å wide. The electrons' smearing of 0.4 eV, with which the phonons were calculated, can hide a weak charge-density wave. For the sums over the Fermi surface, the phonons and their coupling were interpolated onto a much denser mesh.", "The resistivity that is given without an axis is the inverse of the conductivity's mean over directions, the mean free path is a mean too, and the plasma energy a root mean square.", "Spin–orbit coupling is left out, which may matter with Pt.", "In our tests on 20 superconductors, λ in r²SCAN was typically 1.5 times the value inferred from experiment."], "caution": "Some of these results are doubtful; see the notes after them.", "structure": {"cell": {"a": 3.91, "c": 8.866}, "sites": [["Pt", "4f", "1/3", "2/3", 0.0841], ["Te", "2b", 0, 0, 0.25]], "relaxed_in": "r²SCAN", "starting_structure": "a calculated one from the Alexandria database"}, "values": {"resistivity_300K_microohm_cm": 15, "resistivity_by_axis_300K_microohm_cm": {"a": 18, "c": 12}, "resistivity_rise_300K_percent_per_K": 0.35, "resistivity_77K_microohm_cm": 3.0, "resistivity_of_8nm_wire_along_best_of_three_axes_300K_microohm_cm": 22, "current_weighted_mean_free_path_300K_nm": 7.7, "drude_lifetime_300K_fs": 8.3, "electronic_thermal_conductivity_by_wiedemann_franz_300K_W_per_m_K": 48, "plasma_energy_eV": 6.2, "plasma_energy_by_axis_eV": {"a": 5.7, "c": 7.3}, "root_mean_square_fermi_speed_1e6_m_per_s": 0.77, "states_of_both_spins_at_fermi_level_per_eV_per_atom": 0.49, "electron_phonon_coupling_lambda": 0.48, "transport_electron_phonon_coupling": 0.51, "phonon_energy_below_which_half_of_the_transport_coupling_lies_meV": 11, "phonon_energy_below_which_half_of_the_resistivity_at_77K_lies_meV": 9.5}, "ground_state": {"method": "r²SCAN", "program": "dft", "energy_above_hull_meV_per_atom": 65, "magnetic_order": "none"}, "notes_on_the_results": {"notes": ["In μΩ cm, the resistivity is 1207 times the transport coupling, λ_tr, over the square of the plasma energy in eV, times 0.98 for how fully 300 K excites the phonons, and times 0.98 for the rest: the current favours the states that scatter least, and the bands change within kT of the Fermi level. The rise with temperature and the value at 77 K are by Ziman's formula, which at 77 K lay 10 to 80% above the full Boltzmann equation in our tests.", "The wire is a square one along c, the best of three directions at right angles, whose walls scatter every electron diffusely. Wires in other directions may differ: in our two tests on cubic metals, they gave up to 7% more in NiAl, and about twice as much in ReO₃.", "The mean free path isn't scaled to the converged plasma energy, and its convergence with the mesh for the Fermi surface wasn't checked. With an eighth of the points on the mesh for the Fermi surface, the resistivity comes out within 1%, and the wire's differs by 1%. The full mesh's density of states is within 3% of the converged one. The phonons' own mesh wasn't refined. At q = (0.5, 0, 0) and q = (0.5, 0, 0.5) in the reciprocal axes of the cell that is given, where a distortion would double the primitive cell, the phonons are merely interpolated, so an instability there could be missed."]}, "run_times": {"this_property": ["r²SCAN single point, 2 runs (6 atoms): 4 s (108 k-points) and 15 s (1,014 k-points) on 4 vCPUs (Intel Xeon 6975P-C).", "r²SCAN relaxation (6 atoms, 500 k-points, 3 steps): 15 s on 4 vCPUs (Intel Xeon Platinum 8175M).", "r²SCAN DFPT electron–phonon coupling with its ground state, Boltzmann resistivity and Eliashberg equations (6 atoms, 486 k-points, 18-point q-mesh, 9,216-point fine k- and q-mesh): 15 min on 60 vCPUs (Intel Xeon).", "Together these used 15 vCPU-hours."]}}